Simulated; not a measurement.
{"formula": "MnPd", "space_group": "P4/mmm", "property": "relaxed structure and ground state", "method": {"name": "PBE0", "program": "dft", "in_general": "The crystal is relaxed with density functional theory in a plane-wave PAW code, using PBE0, a hybrid functional with a quarter of exact exchange, with spin. DFT starts from a learned potential's guess (PET-MAD or PET-OMat) where that lies near the starting structure, and from the starting structure too where the guess goes far. A few collinear magnetic orders are tried wherever a moment survives, and the relaxation keeps the starting symmetry unless such an order lowers it. All this is at 0 K, for perfectly ordered crystals, without zero-point energy, spin–orbit coupling, a Hubbard U or long-range dispersion forces. Here r²SCAN relaxes each crystal first and searches its magnetic orders. PBE0 then relaxes it again on a coarser k-mesh, and its energy is corrected to the usual mesh by the change that r²SCAN shows between the two. In HSE06, where we tested it, that leaves an error of about 2 meV per atom in an insulator, and up to 20 in a metal. Where both functionals give a crystal no moments and a gap of over 0.15 eV, and r²SCAN shows that the coarser mesh displaces its structure, that is corrected in the same way.", "caveats": ["In a magnetic alloy or element, PBE0 has several states of the d orbitals, and one of lower symmetry may lie below this one. In our tests in HSE06 one did in four of eight such metals, by 0.04 to 0.21 eV per atom. Opposed spins can themselves lower the symmetry and reach such a state, so the difference between the two orders may be off by as much."]}, "notes": ["In a magnetic alloy or element, PBE0 has several states of the d orbitals, and one of lower symmetry may lie below this one. In our tests in HSE06 one did in four of eight such metals, by 0.04 to 0.21 eV per atom. Opposed spins can themselves lower the symmetry and reach such a state, so the difference between the two orders may be off by as much.", "PBE0 began from r²SCAN's result, and ran on a coarser k-mesh. Its energy is corrected to the usual mesh by the change that r²SCAN shows between the two, which in a metal leaves it uncertain by 5 to 20 meV per atom."], "structure": {"cell": {"a": 2.921, "c": 3.581}, "sites": [["Mn", "1a", 0, 0, 0], ["Pd", "1d", 0.5, 0.5, 0.5]], "relaxed_in": "PBE0", "starting_structure": "a calculated one from the Materials Project", "before_relaxation": {"space_group": "Pm-3m", "cell": {"a": 3.11}, "sites": [["Mn", "1a", 0, 0, 0], ["Pd", "1b", 0.5, 0.5, 0.5]]}}, "values": {"volume_Å3_per_atom": 15.28, "density_g_per_cm3": 8.77, "formation_energy_eV_per_atom": -0.741, "band_gap_eV": 0.0, "magnetic_order": "antiferromagnetic", "net_spin_moment_μB_per_formula_unit": 0.0, "largest_atomic_spin_moment_μB": 4.4}, "measured": ["Measured at an unlisted temperature: a = 2.877 Å and c = 3.585 Å (Philosophical Magazine, Serie 8 16, 1063, 1967; COD 1522067). The relaxed volume is 3.0% larger."], "notes_on_the_results": {"notes": ["Relaxed MnPd: space group P4/mmm, 2 atoms in the primitive cell, 15.28 Å³ per atom, 8.77 g/cm³", "The crystal began in space group Pm-3m with 2 atoms in the primitive cell, and lost some of that symmetry.", "Neighbours: Mn has 8 Pd at 2.73 Å and 4 Mn at 2.92 Å [cuboctahedron]. Pd has 8 Mn at 2.73 Å and 4 Pd at 2.92 Å [cuboctahedron].", "Formation energy: −0.741 eV per atom, from antiferromagnetic δ-Mn (space group Im-3m, not its usual form) and fcc Pd (space group Fm-3m, ferromagnetic in the lowest state that our search found in PBE0, unlike the real metal).", "Magnetism: antiferromagnetic, with no net moment. Spins are opposed in all of the Mn–Mn pairs at 2.92 Å and in none at 3.58 Å. The spins form alternating (110) layers, 2.1 Å apart. The moments within atomic spheres, whose radii are about 0.4 of each atom's shortest bond and so grow with it, are Mn ±4.40 μB. r²SCAN searched the magnetic orders from six collinear starts, and its best with opposed spins was then relaxed in PBE0, as were parallel spins. In PBE0 it lies 170 meV per Mn below them, give or take 40 on these k-meshes. In r²SCAN itself, the best order with opposed spins lies 170 meV per Mn below parallel spins.", "r²SCAN had relaxed the crystal to 14.69 Å³ per atom.", "Band gap (PBE0): none, so it is a metal."]}, "run_times": {"this_calculation": ["r²SCAN single point, 12 runs (spin-polarised): from 2 s (2 atoms, 500 k-points) to 59 s (8 atoms, 512 k-points, light settings) on 4 vCPUs, summing to 3.9 min.", "r²SCAN relaxation, 4 runs (spin-polarised): from 16 s (4 atoms, 640 k-points, 3 steps) to 65 s (2 atoms, 6,750 k-points, 4 steps) on 4 vCPUs (Intel Xeon), summing to 3.0 min.", "r²SCAN relaxation, 2 runs (4 atoms, spin-polarised, 4 steps): 11 s (15×15×15 k-mesh) and 22 s (3,528 k-points) on 16 vCPUs (Intel Xeon).", "PBE0 single point, 4 runs (spin-polarised): from 1.9 min (2 atoms, 2,048 k-points) to 4.3 min (4 atoms, 1,024 k-points) on 16 vCPUs, summing to 12 min.", "PBE0 relaxation, 2 runs (spin-polarised): 5.3 min (2 atoms, 2,048 k-points, 4 steps) and 15 min (4 atoms, 1,024 k-points, 5 steps) on 16 vCPUs (Intel Xeon).", "Together these used 9.1 vCPU-hours."]}}